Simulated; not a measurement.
{"formula": "RbFePaO5", "space_group": "C2/c", "property": "magnetic ground state among collinear orders", "method": {"name": "r²SCAN+U (U = 2.5 eV on Fe)", "program": "dft", "known_error": "On oxides and halides with a U in our tests, it told rightly whether a magnet has a net moment or is an antiferromagnet in 158 of 184, missed measured ordered moments by 0.3 μB on average, and gave an order to 10 of 11 that really have none."}, "notes": ["The moments are spins alone, and a site's is that within a sphere whose radius is about 0.4 of its atom's shortest bond.", "A label such as O2 counts that element's sites, in the structure's order.", "The values with spin–orbit coupling rest on a further run, with no atom moved and the spins started along c. All the others leave it out.", "Few compounds of Pa have been made, so a missing competing phase is likelier than usual.", "The ground state's band edges weren't searched for again with spin–orbit coupling, so its gap with that may be too wide. The ground state's two gaps alone don't show whether spin–orbit coupling has inverted the bands.", "In our tests on oxides, the gap in r²SCAN with a U missed measured ones by 0.5 eV on average, and was about as often too wide as too narrow.", "With spin–orbit coupling a gap in r²SCAN+U is usually too narrow, unless the bands are inverted, so it needn't be nearer the real one than the gap without."], "caution": "Some of these results are doubtful; see the notes after them.", "structure": {"cell": {"a": 7.957, "b": 10.155, "c": 7.962, "beta": 121.21}, "sites": [["Rb", "4e", 0, 0.3362, 0.25], ["Fe", "4e", 0, 0.6924, 0.25], ["Pa", "4a", 0, 0, 0], ["O", "4e", 0, 0.0713, 0.25], ["O", "8f", 0.0894, 0.1958, 0.6364], ["O", "8f", 0.1998, 0.4231, 0.8674]], "relaxed_in": "r²SCAN+U (U = 2.5 eV on Fe)", "starting_structure": "a calculated one from the Alexandria database"}, "values": {"magnetic_order": "antiferromagnetic", "kind_of_order_is_decided_in_this_method": true, "net_moment_μB_per_formula_unit": 0.0, "site_moments_μB": {"Fe": [3.18, -3.18], "O2": [0.06, -0.06], "O3": [0.06, -0.06]}, "with_spin_orbit": {"sizes_of_spin_moments_μB": {"Fe": 3.19}}, "without_it_on_the_same_k_points": {"sizes_of_spin_moments_μB": {"Fe": 3.18}}, "list_of_orders": [{"order": "the ground state's order (spins opposed in all of the Fe–Fe pairs at 4.08 Å, none at 5.58 Å and all at 6.45 Å)", "energy_meV_per_magnetic_atom": -4.5}, {"order": "spins opposed in half of the Fe–Fe pairs at 4.08 Å, all at 5.58 Å and half at 6.45 Å", "energy_meV_per_magnetic_atom": -2.2}, {"order": "parallel spins", "energy_meV_per_magnetic_atom": 0}, {"order": "spins opposed in all of the Fe–Fe pairs at 4.08 Å, half at 5.58 Å and half at 6.45 Å", "energy_meV_per_magnetic_atom": 0.6}]}, "ground_state": {"method": "r²SCAN+U", "program": "dft", "energy_above_hull_meV_per_atom": 162}, "notes_on_the_results": {"notes": ["By their coarse meshes of k-points, the list's energies can be several meV off.", "Spins are opposed in all of the Fe–Fe pairs at 4.08 Å and in none at 5.58 Å. The spins form alternating (100) layers, 3.4 Å apart.", "This is the lowest state found from 16 collinear starts. The list's distances and energies, per Fe, are from rougher runs with fewer k-points, on the structure relaxed from parallel spins. With the full k-points, and relaxed only where that promised a gain, this state lies 4.4 meV per Fe below parallel spins. Relaxing this order promised next to no gain, so its structure is the one to which the parallel start relaxed. The list leaves out further states, from +3.0 up.", "The electrons with a U may settle in several states, and this is the lowest that a search found in this cell."]}}